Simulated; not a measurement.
{"formula": "C26H20MnN10O4S2", "space_group": "P-1", "property": "effective masses", "method": {"name": "r²SCAN+rVV10 without spin–orbit coupling or phonons, as the bare bands' conductivity masses, averaged over each edge's carriers at 300 K", "program": "The DFT code and BoltzTraP2 26.3.1"}, "notes": ["A carrier's mass is the harmonic mean over directions.", "The distance to the next band is the least at one k-point, among the states within 0.1 eV of the edge.", "A density-of-states mass is that of one band with both spins which would hold as many carriers.", "The moments are held in their order, which a real crystal may have lost at 300 K. Another order, even of nearly the same energy, can halve or double a heavy mass.", "Values are capped at 50 mₑ. A heavier mass is only rough, and the interpolation's noise can make it far too light.", "Coordinates of k are in the reciprocal axes of the conventional cell.", "The remaining notes are on the crystal's structure and ground state.", "Without a U, the gap in r²SCAN+rVV10 of a compound with moments on an open d shell can be several times too narrow.", "r²SCAN+rVV10 can choose the wrong magnetic order, or give one to a crystal that really has none."], "caution": "Some of these results are doubtful; see the notes after them.", "values": {"electron_mass_mₑ": 4.8, "electron_masses_by_direction_mₑ": {"at 7° from the normal to the bc plane": 2.7, "at 18° from c": 5.0, "at 18° from the normal to the ac plane": 18}, "electron_density_of_states_mass_mₑ": 4.2, "effective_density_of_conduction_states_at_300_K_per_cm3": 2.2e+20, "conduction_bottom_at": "zone-boundary point k = (0, 0.5, 0)", "distance_to_the_next_conduction_band_of_its_spin_eV": 0.33, "distance_to_the_conduction_bottom_of_the_other_spin_eV": 0.01, "hole_mass_mₑ": "over 50", "hole_masses_by_direction_mₑ": {"at 3° from b": "over 50", "along c": "over 50", "normal to the bc plane": "over 50"}, "hole_density_of_states_mass_mₑ": 11, "effective_density_of_valence_states_at_300_K_per_cm3": 8.6e+20, "valence_top_at": "zone-boundary point k = (−0.5, 0.5, 0.5)", "distance_to_the_next_valence_band_of_its_spin_eV": 0.41, "distance_to_the_valence_top_of_the_other_spin_eV": 1.35}, "structure": {"cell": {"a": 7.429, "b": 8.452, "c": 11.327, "alpha": 94.24, "beta": 109.17, "gamma": 94.61}, "sites": [["Mn", "1a", 0, 0, 0], ["C", "2i", 0.1264, 0.8431, 0.7769], ["C", "2i", 0.1071, 0.8244, 0.2574], ["C", "2i", 0.1326, 0.6698, 0.0897], ["C", "2i", 0.1628, 0.7059, 0.3358], ["C", "2i", 0.1869, 0.544, 0.16], ["C", "2i", 0.2031, 0.5622, 0.2866], ["C", "2i", 0.2666, 0.437, 0.3658], ["C", "2i", 0.3161, 0.4209, 0.7359], ["C", "2i", 0.3355, 0.3191, 0.5314], ["C", "2i", 0.3394, 0.3985, 0.8595], ["C", "2i", 0.3558, 0.2989, 0.6609], ["C", "2i", 0.4186, 0.1609, 0.7138], ["C", "2i", 0.438, 0.151, 0.8392], ["O", "2i", 0.2814, 0.1435, 0.0966], ["O", "2i", 0.2722, 0.4562, 0.4863], ["N", "2i", 0.116, 0.88, 0.8769], ["N", "2i", 0.0916, 0.8076, 0.136], ["N", "2i", 0.3273, 0.3024, 0.3399], ["N", "2i", 0.372, 0.2257, 0.4471], ["N", "2i", 0.3987, 0.2665, 0.9114], ["H", "2i", 0.0748, 0.9371, 0.2936], ["H", "2i", 0.1226, 0.6633, -0.0082], ["H", "2i", 0.1774, 0.7265, 0.4338], ["H", "2i", 0.2174, 0.4347, 0.1178], ["H", "2i", 0.316, 0.2013, 0.1805], ["H", "2i", 0.2683, 0.5309, 0.6992], ["H", "2i", 0.3447, 0.2, 0.0447], ["H", "2i", 0.3103, 0.4915, 0.9201], ["H", "2i", 0.4518, 0.0639, 0.6593], ["H", "2i", 0.4887, 0.0461, 0.8834], ["S", "2i", 0.1398, 0.7975, 0.6395]], "relaxed_in": "r²SCAN+rVV10", "starting_structure": "a measured one from the Crystallography Open Database"}, "ground_state": {"method": "r²SCAN+rVV10", "program": "dft", "energy_above_hull_meV_per_atom": 257, "magnetic_order": "ferromagnetic", "kind_of_order_is_decided_in_this_method": false}, "notes_on_the_results": {"notes": ["Holes, whose edge lies at the zone-boundary point k = (−0.5, 0.5, 0.5): 120 mₑ at 3° from b, 200 along c and 1500 normal to the bc plane, with a harmonic mean of 220. Their density-of-states mass, that of one band with both spins which would hold as many carriers as all their valleys do, is 10.6 mₑ. At the edge's own wavevector, the next band of its spin lies 0.44 eV lower. Among the states within 0.1 eV of the edge, that vertical distance falls to about 0.41 eV. The other spin's edge lies about 1.35 eV lower.", "The gap of these bands, 0.63 eV, is well under HSE06's, 2.08, so their edges may be other states than the real ones, or have other shapes.", "The remaining notes are on the crystal's structure and ground state.", "Its volume ends 8% smaller and its cell's a ends 7% shorter than in the measured structure from which it began. The calculation leaves out thermal and zero-point expansion.", "The magnetic order is undecided, since the lowest states are too close to rank with confidence. The spins lie 7.4 Å or more apart and hardly couple, so they would be paramagnetic at all but the lowest temperatures."], "on_the_method": {"known_error": "We have no test on magnets or on crystals of molecules or on bands as narrow as its electrons' and holes', whose masses depend strongly on the functional, and whose real carriers often hop as small polarons."}}, "run_times": {"this_property": ["r²SCAN+rVV10 single point with band energies, 4 runs (63 atoms, 72 k-points, spin-polarised): from 74 s (bands at 46 k-points) to 5.7 min (bands at 320 k-points) on 16 vCPUs, summing to 12 min.", "BoltzTraP2, band interpolation and Boltzmann transport (63 atoms, 6 bands, 303 irreducible k-points): 2 s on 4 vCPUs (Intel Xeon).", "Together these used 3.1 vCPU-hours."]}}